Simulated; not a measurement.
{"material": "amorphous SiO₂/largely crystalline HfO₂ with an oxide layer of 50% Ca and 50% Sr", "family": "dipole layers between amorphous silica and largely crystalline hafnia", "design": {"dopant": "Sr", "codopant": "Ca", "share": 50}, "added_cations_1e14_per_cm2": {"Ca": 3.63, "Sr": 3.63}, "method": "Learned potentials made this structure. NEP89 quenched the two films, and PET-MAD relaxed them, and then, with every mass set to 25 u, melted the middle of the stack at 5000 K, held it at 3200 K for 4.5 ps, cooled it to 1400 K in 9 ps and then to 100 K, and relaxed it. r²SCAN at 500 eV (PAW, Γ point, dipole correction) then relaxed it for up to 12 steps, towards 0.12 eV/Å. Atoms tagged 0 stayed where the potentials put them, and those tagged 2 moved as one body. The undoped stacks' and crystalline oxides' values were calculated beforehand in the DFT code, with the same PAW files. A threshold shift is the vacuum step of a blank, which is the same stack with a layer of HfO₂, less this stack's.", "check_against_measurements": "This method missed its check: for six elements, differences between mean shifts were 0.32 V off, where 0.25 was allowed and predicting no change gives 0.44. That supports a large change's direction, and not its size. The other quantities are unchecked. No measured shift was compared for Ca. Measured with Sr alone, in other stacks: the most negative of five caps of unknown dose (Kirsch et al., Applied Physics Letters, 2008), whose shifts were 0.25 to 0.6 V in size (Sivasubramani et al., VLSI Symposium 2007).", "limits": "There is no silicon channel, gate metal or fixed charge, and the layer was put at the interface by hand. The potentials have no explicit long-range electrostatics. PET-MAD's energies favour large dipoles more than r²SCAN's do, so it probably exaggerates differences between layers. The slab's free faces can set its gap. The melt's height is fixed by an assumed volume for each oxide, which the added thickness mostly repeats.", "note": "This is one small glass. Its step scatters from glass to glass by 0.6 to 1.2 V, depending on the layer, so only the mean of many is a prediction. A state's shares are as the DFT code divides it among the atoms, and another division would give other shares.", "zero_of_the_shifts": "The blank only adds HfO₂ to HfO₂, which should shift nothing, yet its vacuum step lies 0.26 ± 0.05 V from that of the stack with no layer, for an unknown cause. So the zero of these shifts is unsure by about that much, and those from the blank were mostly more negative than the measured ones.", "threshold_shift_of_all_cells_V": {"mean": -1.178, "standard_error": 0.075, "cells": 127, "mean_from_the_stack_with_no_layer": -0.917}, "r2SCAN": {"vacuum_step_hafnia_less_silica_eV": 0.608, "slab_gap_eV": 3.243, "highest_filled_state_shares": {"O": 0.95, "Si": 0.0, "Hf": 0.04, "Sr": 0.0, "Ca": 0.0}, "lowest_empty_state_shares": {"O": 0.6, "Si": 0.37, "Hf": 0.0, "Sr": 0.03, "Ca": 0.01}, "threshold_shift_V": -2.133, "largest_force_left_eV_per_angstrom": 0.093, "dopants": {"Ca": {"effective_coordination_number": 5.49, "oxygen_bond_angstrom": 2.359, "share_of_its_oxygens_on_Si": 0.36, "share_of_its_oxygens_on_Hf": 0.71}, "Sr": {"effective_coordination_number": 5.01, "oxygen_bond_angstrom": 2.513, "share_of_its_oxygens_on_Si": 0.72, "share_of_its_oxygens_on_Hf": 0.33}}, "Si_O_Si_bridges": 43, "oxygens_on_one_Si": 10, "O_O_bonds": 0}, "structure_from_the_learned_potentials": {"cell_angstrom": [10.5, 10.5, 29.0], "elements": "O Si Si O O O Si O O O O Si O Si Si O Si Si O O O Si Si O O O O O O O O O Si O O O Si Si O O O Si O O O O Si O Si O Si O O O O Si O O Si Si O O Si Si O O Si O Si O O O Hf O O Hf O O Hf O O O Hf Hf Hf O O Hf O O Hf O O Hf O O O Hf O O O O O O Hf Hf O O O O O O O O O O O Hf Hf O O O O O O Hf Hf O O Hf O O Hf Hf Hf O O O O Hf O Hf Hf Hf Sr O O O Sr O Sr Ca O Ca O O Ca O Sr Ca", "tags": "1101111001111010111110111011011110010100000000110000011001111100100100001221221122211221221112221111111221112112122212211121221222112222211112211111111111111111", "positions_angstrom": [[1.59, 2.646, 9.77], [1.524, 8.217, 9.568], [0.545, 3.571, 8.962], [1.245, 1.908, 12.304], [10.338, 4.468, 10.14], [8.056, 2.531, 11.963], [4.348, 3.67, 13.098], [4.433, 6.752, 5.376], [5.133, 9.379, 5.871], [4.88, 9.474, 10.298], [4.851, 5.521, 9.617], [9.522, 5.618, 10.932], [7.377, 0.321, 13.113], [8.955, 9.348, 7.012], [7.572, 7.861, 14.747], [5.259, 4.156, 5.431], [10.385, 6.782, 13.513], [8.236, 0.404, 14.607], [0.26, 5.347, 14.156], [3.312, 1.046, 10.838], [8.804, 7.131, 13.906], [8.358, 6.497, 8.266], [3.618, 10.003, 11.187], [5.872, 4.071, 12.465], [3.933, 4.946, 14.02], [4.256, 7.725, 7.813], [8.819, 6.549, 9.801], [10.447, 6.554, 11.853], [6.817, 6.023, 8.189], [8.239, 9.339, 15.115], [0.876, 8.041, 13.771], [7.331, 1.262, 15.613], [6.07, 10.245, 9.517], [9.848, 2.943, 7.988], [9.446, 10.3, 8.226], [3.315, 3.522, 11.78], [4.066, 5.213, 5.809], [2.352, 2.328, 11.22], [5.896, 3.523, 7.842], [5.955, 1.586, 5.916], [10.474, 4.151, 5.699], [6.244, 3.152, 6.296], [1.408, 8.662, 8.049], [2.59, 8.597, 5.808], [10.284, 9.016, 6.086], [8.441, 7.936, 7.586], [7.231, 3.922, 11.654], [9.044, 0.212, 10.994], [6.064, 0.06, 6.53], [7.864, 3.404, 6.109], [1.165, 8.214, 6.516], [2.559, 4.74, 5.362], [1.379, 4.453, 7.865], [7.462, 9.329, 9.543], [3.677, 9.684, 12.745], [1.242, 4.994, 6.313], [0.971, 6.608, 6.345], [2.465, 6.825, 9.468], [7.714, 0.984, 11.66], [9.096, 9.681, 9.695], [6.529, 0.954, 10.544], [6.997, 4.038, 10.058], [9.262, 3.897, 6.774], [3.867, 6.323, 8.602], [2.29, 9.16, 10.633], [5.434, 0.229, 8.03], [4.122, 8.143, 6.215], [10.403, 8.699, 10.087], [6.134, 4.733, 8.903], [9.126, 5.378, 7.415], [7.634, 10.082, 6.373], [3.843, 5.244, 7.408], [3.755, 2.351, 18.355], [5.572, 7.583, 21.822], [5.571, 10.307, 21.628], [0.402, 2.379, 17.787], [9.071, 7.583, 21.82], [7.323, 5.097, 23.583], [0.23, 7.376, 18.439], [5.429, 1.185, 17.834], [9.074, 10.306, 21.629], [0.321, 2.656, 23.633], [9.072, 3.804, 23.21], [8.921, 4.488, 19.545], [7.015, 2.689, 17.295], [3.821, 5.098, 23.583], [9.07, 2.332, 21.82], [3.606, 7.455, 18.084], [3.821, 7.906, 23.635], [7.321, 2.655, 23.638], [9.326, 10.315, 19.405], [0.386, 1.042, 19.981], [7.04, 3.66, 19.371], [9.073, 9.053, 23.212], [0.322, 7.905, 23.634], [0.322, 10.348, 23.585], [0.141, 7.002, 16.461], [2.028, 4.793, 19.564], [7.438, 6.977, 16.123], [5.478, 6.338, 18.001], [7.221, 6.237, 19.977], [7.427, 0.631, 19.883], [8.958, 8.554, 18.33], [0.32, 5.098, 23.583], [2.072, 3.803, 23.209], [7.353, 7.304, 18.178], [3.775, 6.271, 19.945], [9.927, 0.547, 17.614], [7.321, 10.346, 23.585], [0.311, 3.66, 19.471], [6.26, 8.924, 18.304], [9.073, 5.057, 21.625], [3.805, 3.691, 19.871], [2.072, 10.306, 21.628], [5.572, 5.057, 21.627], [5.572, 2.332, 21.822], [8.912, 3.032, 17.975], [5.572, 3.804, 23.21], [7.321, 6.468, 22.109], [1.861, 8.713, 17.843], [5.144, 3.734, 17.611], [9.015, 5.888, 18.172], [2.072, 2.332, 21.82], [7.238, 4.054, 15.964], [3.822, 2.656, 23.636], [3.821, 1.217, 22.111], [5.448, 4.921, 19.484], [7.322, 7.905, 23.637], [2.071, 5.057, 21.627], [2.072, 9.053, 23.211], [0.351, 6.141, 20.049], [0.385, 8.994, 19.819], [0.321, 6.467, 22.109], [5.572, 9.054, 23.212], [0.32, 1.217, 22.11], [2.071, 7.584, 21.818], [3.822, 10.347, 23.586], [3.86, 9.09, 19.336], [2.019, 6.18, 18.124], [2.052, 10.139, 19.406], [9.756, 0.771, 14.239], [7.321, 1.218, 22.111], [3.821, 6.468, 22.109], [5.563, 10.37, 19.413], [5.15, 0.26, 14.527], [3.807, 1.034, 19.971], [4.44, 2.308, 13.906], [6.124, 8.015, 14.1], [3.753, 7.361, 13.68], [3.662, 7.037, 16.102], [0.6, 10.071, 12.42], [1.831, 5.345, 15.99], [2.25, 3.618, 17.798], [9.164, 5.236, 16.006], [2.17, 1.051, 17.877], [8.404, 5.008, 11.957], [0.018, 2.987, 13.857], [0.304, 3.326, 16.028], [0.27, 9.365, 15.984], [5.438, 5.389, 15.89]]}, "structure_after_r2SCAN": {"cell_angstrom": [10.5, 10.5, 29.0], "elements": "O Si Si O O O Si O O O O Si O Si Si O Si Si O O O Si Si O O O O O O O O O Si O O O Si Si O O O Si O O O O Si O Si O Si O O O O Si O O Si Si O O Si Si O O Si O Si O O O Hf O O Hf O O Hf O O O Hf Hf Hf O O Hf O O Hf O O Hf O O O Hf O O O O O O Hf Hf O O O O O O O O O O O Hf Hf O O O O O O Hf Hf O O Hf O O Hf Hf Hf O O O O Hf O Hf Hf Hf Sr O O O Sr O Sr Ca O Ca O O Ca O Sr Ca", "tags": "1101111001111010111110111011011110010100000000110000011001111100100100001221221122211221221112221111111221112112122212211121221222112222211112211111111111111111", "positions_angstrom": [[1.627, 2.628, 9.689], [1.527, 8.186, 9.561], [0.545, 3.571, 8.962], [1.364, 1.826, 12.18], [10.318, 4.408, 10.135], [8.102, 2.525, 11.914], [4.399, 3.562, 12.977], [4.433, 6.752, 5.376], [5.133, 9.379, 5.871], [4.947, 9.412, 10.281], [4.854, 5.523, 9.612], [9.564, 5.613, 10.895], [7.402, 0.246, 12.988], [8.955, 9.348, 7.012], [7.727, 7.747, 14.452], [5.259, 4.156, 5.431], [10.597, 6.728, 13.331], [8.336, 0.266, 14.424], [0.404, 5.236, 13.858], [3.379, 0.979, 10.661], [9.018, 7.135, 13.618], [8.358, 6.497, 8.266], [3.673, 9.968, 11.137], [5.928, 4.068, 12.434], [3.906, 4.803, 13.893], [4.256, 7.725, 7.813], [8.84, 6.545, 9.784], [10.616, 6.536, 11.659], [6.817, 6.023, 8.189], [8.343, 9.213, 14.919], [1.133, 7.952, 13.545], [7.456, 1.118, 15.438], [6.096, 10.232, 9.505], [9.848, 2.943, 7.988], [9.446, 10.3, 8.226], [3.439, 3.439, 11.61], [4.066, 5.213, 5.809], [2.445, 2.262, 11.088], [5.896, 3.523, 7.842], [5.955, 1.586, 5.916], [10.474, 4.151, 5.699], [6.244, 3.152, 6.296], [1.408, 8.662, 8.049], [2.59, 8.597, 5.808], [10.284, 9.016, 6.086], [8.441, 7.936, 7.586], [7.288, 3.927, 11.629], [9.088, 0.252, 10.927], [6.064, 0.06, 6.53], [7.864, 3.404, 6.109], [1.165, 8.214, 6.516], [2.559, 4.74, 5.362], [1.379, 4.453, 7.865], [7.487, 9.316, 9.534], [3.72, 9.699, 12.698], [1.242, 4.994, 6.313], [0.971, 6.608, 6.345], [2.451, 6.783, 9.424], [7.741, 0.982, 11.593], [9.114, 9.675, 9.687], [6.556, 0.974, 10.477], [7.034, 4.054, 10.034], [9.262, 3.897, 6.774], [3.867, 6.323, 8.602], [2.354, 9.099, 10.59], [5.434, 0.229, 8.03], [4.122, 8.143, 6.215], [10.422, 8.703, 10.068], [6.134, 4.733, 8.903], [9.126, 5.378, 7.415], [7.634, 10.082, 6.373], [3.843, 5.244, 7.408], [3.883, 2.177, 17.971], [5.716, 7.384, 21.431], [5.714, 10.107, 21.237], [0.539, 2.206, 17.446], [9.215, 7.383, 21.429], [7.467, 4.897, 23.192], [0.374, 7.206, 18.071], [5.512, 0.972, 17.398], [9.218, 10.107, 21.238], [0.465, 2.456, 23.242], [9.215, 3.604, 22.819], [9.083, 4.319, 19.182], [7.153, 2.54, 16.994], [3.964, 4.898, 23.192], [9.213, 2.133, 21.429], [3.774, 7.298, 17.752], [3.964, 7.706, 23.244], [7.465, 2.456, 23.247], [9.453, 10.136, 19.021], [0.533, 0.86, 19.574], [7.185, 3.486, 19.017], [9.217, 8.853, 22.821], [0.466, 7.706, 23.244], [0.466, 10.148, 23.194], [0.275, 6.878, 16.078], [2.18, 4.625, 19.178], [7.582, 6.791, 15.768], [5.627, 6.145, 17.639], [7.369, 6.056, 19.593], [7.554, 0.451, 19.464], [9.071, 8.382, 17.986], [0.464, 4.898, 23.192], [2.216, 3.603, 22.818], [7.488, 7.126, 17.823], [3.916, 6.081, 19.559], [10.052, 0.376, 17.237], [7.465, 10.146, 23.194], [0.469, 3.486, 19.105], [6.351, 8.729, 17.902], [9.217, 4.857, 21.234], [3.943, 3.505, 19.493], [2.216, 10.106, 21.237], [5.716, 4.858, 21.236], [5.716, 2.133, 21.432], [9.064, 2.852, 17.646], [5.716, 3.604, 22.819], [7.465, 6.269, 21.718], [2.026, 8.552, 17.483], [5.282, 3.554, 17.245], [9.171, 5.727, 17.808], [2.216, 2.132, 21.429], [7.411, 3.886, 15.644], [3.965, 2.457, 23.245], [3.965, 1.017, 21.72], [5.587, 4.73, 19.121], [7.466, 7.705, 23.246], [2.214, 4.857, 21.236], [2.216, 8.853, 22.82], [0.494, 5.95, 19.654], [0.526, 8.813, 19.426], [0.464, 6.268, 21.718], [5.716, 8.854, 22.821], [0.464, 1.018, 21.719], [2.215, 7.384, 21.428], [3.965, 10.147, 23.195], [3.997, 8.913, 19.003], [2.174, 6.017, 17.728], [2.19, 9.969, 19.034], [9.831, 0.663, 14.001], [7.464, 1.018, 21.72], [3.965, 6.269, 21.718], [5.69, 10.185, 19.024], [5.22, 0.176, 14.6], [3.944, 0.856, 19.569], [4.55, 2.182, 13.735], [6.307, 7.885, 13.751], [3.912, 7.289, 13.439], [3.873, 6.989, 15.773], [0.695, 10.014, 12.305], [2.024, 5.127, 15.627], [2.391, 3.443, 17.416], [9.319, 5.083, 15.691], [2.313, 0.862, 17.463], [8.458, 5.013, 11.932], [0.014, 2.901, 13.59], [0.423, 3.191, 15.7], [0.473, 9.24, 15.696], [5.619, 5.23, 15.562]]}, "run_times": ["melt and quench of 2 cells with the learned potential PET-MAD, 64 runs (160 atoms): 1,929 to 5,325 s each on 4 vCPUs (AMD EPYC, Intel Xeon).", "r²SCAN relaxation, 127 runs (160 atoms): 106 to 887 s each on 16 vCPUs (AMD EPYC, Intel Xeon).", "HSE06 single point, 4 runs (160 atoms): 398 to 723 s each on 16 vCPUs (AMD EPYC, Intel Xeon)."]}